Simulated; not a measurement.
{"formula": "EuWO4", "space_group": "I4_1/a", "property": "relaxed structure and ground state", "method": {"name": "PBE+D3", "program": "dft", "in_general": "The crystal is relaxed with density functional theory in a plane-wave PAW code, using PBE+D3, with spin. That is PBE, a GGA functional, with the D3(BJ) correction for dispersion forces. DFT starts from a learned potential's guess (PET-MAD or PET-OMat) where that lies near the starting structure, and from the starting structure too where the guess goes far. A few collinear magnetic orders are tried wherever a moment survives, and the relaxation keeps the starting symmetry unless such an order lowers it. All this is at 0 K, for perfectly ordered crystals, without zero-point energy, spin–orbit coupling or a Hubbard U."}, "caution": "Some of these results are doubtful; see the notes after them.", "values": {"volume_Å3_per_atom": 14.13, "density_g_per_cm3": 7.83, "formation_energy_eV_per_atom": -2.678, "band_gap_eV": 0.16, "least_direct_gap_eV": 0.16, "magnetic_order": "ferromagnetic", "net_spin_moment_μB_per_formula_unit": 7.0, "largest_atomic_spin_moment_μB": 6.59}, "structure": {"origin_choice": 2, "cell": {"a": 5.377, "c": 11.733}, "sites": [["Eu", "4a", 0, 0.25, 0.125], ["W", "4b", 0, 0.25, 0.625], ["O", "16f", 0.1487, 0.0096, 0.7087]], "relaxed_in": "PBE+D3", "starting_structure": "a calculated one from the Open Quantum Materials Database", "before_relaxation": {"space_group": "I4_1/a", "origin_choice": 2, "cell": {"a": 5.283, "c": 11.446}, "sites": [["Eu", "4a", 0, 0.25, 0.125], ["W", "4b", 0, 0.25, 0.625], ["O", "16f", 0.154, 0.0097, 0.7117]]}}, "notes_on_the_results": {"notes": ["Relaxed EuWO₄: space group I4_1/a, 12 atoms in the primitive cell, 14.13 Å³ per atom, 7.83 g/cm³", "Neighbours: Eu has 8 O (4 at 2.53 and 4 at 2.55 Å) [EuO₈ triangular dodecahedron]. W has 4 O at 1.81 Å [WO₄ tetrahedron, angles 107 to 114°]. O has 1 W at 1.81 Å and 2 Eu at 2.53 and 2.55 Å. The shortest Eu–W distance is 3.80 Å, Eu–Eu 3.98 Å and W–W 3.98 Å.", "Formation energy: −2.678 eV per atom, from bcc Eu (space group Im-3m, antiferromagnetic in PBE+D3), bcc W (space group Im-3m) and O₂ molecules.", "D3's coefficients for W aren't steady in this crystal. As its lengths go from 85% to 102%, their change moves D3's energy by 21 meV per atom, by the program s-dftd3. In our tests of HSE06+D3, crystals in which it moved by over 8 meV per atom typically came out 2% larger in volume than in r²SCAN+rVV10, and others 3% smaller. So this cell and its energy may be false.", "Magnetism: ferromagnetic, with a net moment of 7.00 μB per formula unit (μ₀M = 0.962 T). The moments within atomic spheres, whose radii are about 0.4 of each atom's shortest bond and so grow with it, are Eu 6.59, W 0.08 μB.", "This is the lowest state found from seven collinear starts. On the structure relaxed from parallel spins, rougher runs with fewer k-points give the states these energies in meV per Eu, by the share of Eu–Eu pairs that are opposed: parallel, 0; half at 3.98 Å and none at 5.38 Å, +2.7; half at 3.98 Å and all at 5.38 Å, +3.3; 1/4 at 3.98 Å and half at 5.38 Å, +3.4; all at 3.98 Å and none at 5.38 Å, +3.6. With the full k-points, and relaxed only where that promised a gain, the best other state lies 2.7 meV per Eu higher. The list leaves out further states, from +3.4 up.", "Band gap (PBE+D3): 0.16 eV, direct, at Γ. Both edges belong to the majority spin. The valence bands are as high at the zone-boundary point k = (0.5, 0.5, 0), to within 0.01 eV. But PBE puts europium's filled 4f states too high, so the real gap may be much wider. Here k is in the reciprocal axes of the conventional cell."], "on_the_method": {"caveats": ["The valence bands are as high at the zone-boundary point k = (0.5, 0.5, 0), to within 0.01 eV. But PBE puts europium's filled 4f states too high, so the real gap may be much wider.", "D3's coefficients for W aren't steady in this crystal. As its lengths go from 85% to 102%, their change moves D3's energy by 21 meV per atom, by the program s-dftd3. In our tests of HSE06+D3, crystals in which it moved by over 8 meV per atom typically came out 2% larger in volume than in r²SCAN+rVV10, and others 3% smaller. So this cell and its energy may be false.", "D3's coefficients change steeply with this crystal's size, which may have given it a false cell, energy, modulus or magnetic order."]}}, "run_times": {"this_calculation": ["The learned potential PET-OMat, first guess at the structure, which DFT may not use (12 atoms): 13 s on 4 vCPUs (AMD EPYC).", "PBE+D3 single point, 6 runs (12 atoms, spin-polarised): from 11 s (128 k-points, light settings) to 29 s (256 k-points) on 4 vCPUs, summing to 2.0 min.", "PBE+D3 single point, 7 runs (spin-polarised): from 7 s (24 atoms, 64 k-points, light settings) to 80 s (48 atoms, 64 k-points) on 16 vCPUs, summing to 3.2 min.", "PBE+D3 relaxation (12 atoms, 128 k-points, spin-polarised, 6 steps): 13 s on 16 vCPUs (AMD EPYC).", "PBE+D3 single point with band energies (12 atoms, 256 k-points, bands at 126 k-points, spin-polarised): 13 s on 16 vCPUs (AMD EPYC).", "PBE+D3 single point with band energies (12 atoms, 256 k-points, bands at 9 k-points, spin-polarised): 48 s on 4 vCPUs (Intel Xeon).", "s-dftd3, D3 dispersion energies at several volumes (12 atoms): 1 s on 4 vCPUs (AMD EPYC).", "Together these used 70 vCPU-minutes."]}}